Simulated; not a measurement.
{"formula": "Ba2Pd4Sb3P", "space_group": "P-4m2", "property": "electric field gradients and quadrupole couplings", "method": {"name": "r²SCAN", "program": "dft", "known_error": "In our tests on 74 crystals, 83 quadrupole couplings of various elements lay typically 10% from the measured ones, and within 25% four times in five, though small ones can be far off."}, "notes": ["The gradients are for atoms at rest. Vzz is the tensor's principal value of largest size. A coupling is the size of eQVzz/h, for the isotope's tabulated quadrupole moment Q (Stone, IAEA, INDC(NDS)-0833, 2021). A site's number counts its element's sites in the structure's order.", "Spin–orbit coupling is left out, which can move the gradients at and beside Sb. In our tests it moved some heavy elements' by next to nothing, and Bi's in Bi₂Se₃ by over half."], "caution": "Some of these results are doubtful; see the notes after them.", "structure": {"cell": {"a": 4.703, "c": 10.589}, "sites": [["Ba", "2g", 0, 0.5, 0.256], ["Pd", "1a", 0, 0, 0], ["Pd", "1b", 0.5, 0.5, 0], ["Pd", "2g", 0, 0.5, 0.6103], ["Sb", "1c", 0.5, 0.5, 0.5], ["Sb", "2g", 0, 0.5, 0.8721], ["P", "1d", 0, 0, 0.5]], "relaxed_in": "r²SCAN", "starting_structure": "a calculated one from the Alexandria database"}, "values": {"sites": {"Ba": {"Vzz_1e21_V_per_m2": 0.66, "asymmetry": 0.17, "isotope": "137Ba", "quadrupole_coupling_size_MHz": 3.77, "highest_NQR_line_MHz": 1.89}, "Pd1": {"Vzz_1e21_V_per_m2": null}, "Pd2": {"Vzz_1e21_V_per_m2": null}, "Pd3": {"Vzz_1e21_V_per_m2": null}, "Sb1": {"Vzz_1e21_V_per_m2": -23.8, "asymmetry": 0.0, "Vzz_axis": "along c", "isotope": "121Sb", "quadrupole_coupling_size_MHz": 312, "highest_NQR_line_MHz": 93.7}, "Sb2": {"Vzz_1e21_V_per_m2": 6.36, "asymmetry": 0.29, "Vzz_axis": "along c (towards a neighbouring Pd)", "isotope": "121Sb", "quadrupole_coupling_size_MHz": 83.5, "highest_NQR_line_MHz": 24.6}, "P": {"Vzz_1e21_V_per_m2": -5.74, "asymmetry": 0.0}}}, "ground_state": {"method": "r²SCAN", "program": "dft", "energy_above_hull_meV_per_atom": 50, "magnetic_order": "none"}, "notes_on_the_results": {"notes": ["In 10²¹ V/m², Vzz comes out as +1.13 (asymmetry 0.00) at Pd1, +0.58 (asymmetry 0.00) at Pd2 and +0.77 (asymmetry 0.10) at Pd3. That isn't given as a value, since it's what is left of large parts that cancel, on which our codes have disagreed.", "By Löwdin's projections, Sb1's p orbital along the axis of Vzz holds 1.26 electrons, and the two across it 1.02 each on average; Sb2's p orbital along the axis of Vzz holds 1.13 electrons, and the two across it 1.19 each on average. These counts move charge from anions to cations, so they compare only between sites with like neighbours, and to about 0.03 electron. In our tests such counts followed large changes of a gradient, but not always those of about 10%.", "At Ba and P, a coarser mesh of k-points may change the gradient by up to a quarter, or by 0.04 × 10²¹ V/m² where it is small."]}, "run_times": {"this_property": ["r²SCAN single point with electric field gradients (10 atoms, 1,690 k-points): 20 s on 16 vCPUs (AMD EPYC).", "r²SCAN single point with electric field gradients (10 atoms, 784 k-points): 61 s on 4 vCPUs (AMD EPYC).", "r²SCAN single point (10 atoms, 384 k-points): 48 s on 4 vCPUs (AMD EPYC).", "Together these used 13 vCPU-minutes."]}}